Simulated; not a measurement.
{"formula": "Cu2C4N2H4SI2", "space_group": "P-1", "property": "electric field gradients and quadrupole couplings", "method": {"name": "r²SCAN+rVV10", "program": "dft", "known_error": "In our tests on 74 crystals, 83 quadrupole couplings of various elements lay typically 10% from the measured ones, and within 25% four times in five, though small ones can be far off."}, "notes": ["The gradients are for atoms at rest. Vzz is the tensor's principal value of largest size. A coupling is the size of eQVzz/h, for the isotope's tabulated quadrupole moment Q (Stone, IAEA, INDC(NDS)-0833, 2021). A site's number counts its element's sites in the structure's order.", "Spin–orbit coupling is left out, which can move the gradients at and beside I. In our tests it moved some heavy elements' by next to nothing, and Bi's in Bi₂Se₃ by over half.", "Our tests had no ²H, and no ¹⁴N in a molecule. Where water or a CH₃, NH₃ or NH₄ group turns, a measured coupling is an average, and can be far smaller.", "The remaining notes are on the crystal's structure and ground state.", "r²SCAN binds monovalent Cu in halides too weakly against divalent Cu and the metal, by 0.3 to 0.5 eV for each Cu atom in our tests against measurement. So it makes the real CuCl, CuBr and CuI unstable, and halides with less Cu too stable.", "r²SCAN+rVV10 puts Cu's and Ag's filled d levels too high, so such a compound's gap is typically 0.6 to 1.1 eV too narrow, and can close."], "caution": "Some of these results are doubtful; see the notes after them.", "values": {"sites": {"Cu1": {"Vzz_1e21_V_per_m2": -2.58, "asymmetry": 1.0, "isotope": "63Cu", "quadrupole_coupling_size_MHz": 13.7, "highest_NQR_line_MHz": 7.93}, "Cu2": {"Vzz_1e21_V_per_m2": -4.75, "asymmetry": 0.3, "Vzz_axis": "towards a neighbouring N", "isotope": "63Cu", "quadrupole_coupling_size_MHz": 25.3, "highest_NQR_line_MHz": 12.8}, "C1": {"Vzz_1e21_V_per_m2": 2.19, "asymmetry": 0.14}, "C2": {"Vzz_1e21_V_per_m2": -3.95, "asymmetry": 0.91}, "C3": {"Vzz_1e21_V_per_m2": -1.93, "asymmetry": 0.72}, "C4": {"Vzz_1e21_V_per_m2": 4.25, "asymmetry": 0.72}, "N1": {"Vzz_1e21_V_per_m2": -6.2, "asymmetry": 0.22, "isotope": "14N", "quadrupole_coupling_size_MHz": 3.06, "highest_NQR_line_MHz": 2.47}, "N2": {"Vzz_1e21_V_per_m2": -3.55, "asymmetry": 0.62, "isotope": "14N", "quadrupole_coupling_size_MHz": 1.75, "highest_NQR_line_MHz": 1.58}, "H1": {"Vzz_1e21_V_per_m2": 2.88, "asymmetry": 0.06, "isotope": "2H", "quadrupole_coupling_size_MHz": 0.199, "highest_NQR_line_MHz": 0.152}, "H2": {"Vzz_1e21_V_per_m2": 2.72, "asymmetry": 0.08, "isotope": "2H", "quadrupole_coupling_size_MHz": 0.188, "highest_NQR_line_MHz": 0.145}, "H3": {"Vzz_1e21_V_per_m2": 2.66, "asymmetry": 0.05, "isotope": "2H", "quadrupole_coupling_size_MHz": 0.184, "highest_NQR_line_MHz": 0.141}, "H4": {"Vzz_1e21_V_per_m2": 3.19, "asymmetry": 0.16, "isotope": "2H", "quadrupole_coupling_size_MHz": 0.221, "highest_NQR_line_MHz": 0.174}, "S": {"Vzz_1e21_V_per_m2": 18.9, "asymmetry": 0.41, "isotope": "33S", "quadrupole_coupling_size_MHz": 31.8, "highest_NQR_line_MHz": 16.3}, "I1": {"Vzz_1e21_V_per_m2": 36.7, "asymmetry": 0.18, "isotope": "127I", "quadrupole_coupling_size_MHz": 610, "highest_NQR_line_MHz": 182}, "I2": {"Vzz_1e21_V_per_m2": 27.8, "asymmetry": 0.49, "isotope": "127I", "quadrupole_coupling_size_MHz": 463, "highest_NQR_line_MHz": 133}}}, "structure": {"cell": {"a": 7.259, "b": 7.898, "c": 8.647, "alpha": 98.1, "beta": 100.81, "gamma": 109.97}, "sites": [["Cu", "2i", 0.0922, 0.2268, 0.0476], ["Cu", "2i", 0.1578, 0.581, 0.1144], ["C", "2i", 0.295, 1.0006, 0.5833], ["C", "2i", 0.3035, 0.8405, 0.622], ["C", "2i", 0.3913, 0.9838, 0.1731], ["C", "2i", 0.4558, 0.1644, 0.6648], ["N", "2i", 0.3887, 0.8258, 0.2181], ["N", "2i", 0.4605, 0.8527, 0.739], ["H", "2i", 0.1724, 0.9996, 0.4898], ["H", "2i", 0.1936, 0.7029, 0.5642], ["H", "2i", 0.464, 0.2941, 0.6327], ["H", "2i", 0.4677, 0.7347, 0.7701], ["S", "2i", 0.2253, 0.9897, 0.009], ["I", "2i", 0.1955, 0.4199, 0.8371], ["I", "2i", 0.2172, 0.3778, 0.3492]], "relaxed_in": "r²SCAN+rVV10", "starting_structure": "a measured one from the Crystallography Open Database"}, "ground_state": {"method": "r²SCAN+rVV10", "program": "dft", "energy_above_hull_meV_per_atom": 192, "magnetic_order": "none"}, "notes_on_the_results": {"notes": ["By Löwdin's projections, Cu1's d orbitals hold 9.83 electrons, and dxy + dx²−y² − (dxz + dyz)/2 − dz² is −0.01, with z along the axis of Vzz; Cu2's d orbitals hold 9.84 electrons, and dxy + dx²−y² − (dxz + dyz)/2 − dz² is +0.04, with z along the axis of Vzz. These counts move charge from anions to cations, so they compare only between sites with like neighbours, and to about 0.03 electron. A positive imbalance makes Vzz more positive, but uneven p orbitals, which aren't counted, often outweigh it.", "Where the asymmetry is near 1, Vzz's sign and axis say little."]}, "run_times": {"this_property": ["r²SCAN+rVV10 single point with electric field gradients (30 atoms, 96 k-points): 29 s on 16 vCPUs (AMD EPYC).", "r²SCAN+rVV10 single point (30 atoms, 96 k-points): 41 s on 16 vCPUs (AMD EPYC).", "Together these used 19 vCPU-minutes."]}}